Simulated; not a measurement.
{"formula": "CuAuSeS3", "space_group": "P2_1/m", "property": "band gap", "method": {"name": "HSE06, without phonons or spin–orbit coupling, but for the values that name the coupling", "program": "dft", "known_error": "In our tests on 80 compounds of Cu or Ag, HSE06 missed the measured gap by 0.35 eV on average, and was usually too narrow."}, "notes": ["HSE06's band edges were sought on its k-mesh, at points where the ground state's bands lie at or near their edges, and where its own levels pointed to a narrower gap. So a place that symmetry doesn't fix is usually taken from those bands, and is only rough.", "The change that spin–orbit coupling makes to the gap is from HSE06 made self-consistent with it.", "Coordinates of k are in the reciprocal axes of the conventional cell."], "values": {"band_gap_eV": 1.0, "gap_type": "indirect", "valence_top_at": "near k = (0.45, 0, 0.26)", "conduction_bottom_at": "Γ", "least_direct_gap_eV": 1.65, "least_direct_gap_at": "zone-boundary point k = (0.5, 0.5, 0)", "band_gap_with_spin_orbit_eV": 1.03, "least_direct_gap_with_spin_orbit_eV": 1.7}, "structure": {"cell": {"a": 4.467, "b": 7.074, "c": 7.73, "beta": 92.88}, "sites": [["Cu", "2e", 0.4449, 0.25, 0.3308], ["Au", "2a", 0, 0, 0], ["Se", "2e", 0.5637, 0.25, 0.6434], ["S", "2e", 0.6758, 0.25, 0.0745], ["S", "4f", 0.1239, 0.5052, 0.3034]], "relaxed_in": "r²SCAN", "starting_structure": "a calculated one from the Open Quantum Materials Database"}, "ground_state": {"method": "r²SCAN", "program": "dft", "energy_above_hull_meV_per_atom": 40, "band_gap_eV": 0.46, "band_gap_with_spin_orbit_eV": 0.48, "magnetic_order": "none"}, "run_times": {"this_property": ["HSE06 single point with band energies, 2 runs (12 atoms): 8 s (16 k-points, bands at 2 k-points) and 32 s (72 k-points, bands at 8 k-points) on 16 vCPUs.", "HSE06+SOC single point with band energies (12 atoms, 16 k-points, bands at 2 k-points): 49 s on 16 vCPUs (AMD EPYC).", "Together these used 24 vCPU-minutes."]}}